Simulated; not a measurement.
{"material": "amorphous SiO₂/largely crystalline HfO₂ with an oxide layer of 75% Dy and 25% Tl", "family": "dipole layers between amorphous silica and largely crystalline hafnia", "design": {"dopant": "Tl", "codopant": "Dy", "share": 75}, "added_cations_1e14_per_cm2": {"Dy": 5.44, "Tl": 1.81}, "method": "Learned potentials made this structure. NEP89 quenched the two films, and PET-MAD relaxed them, and then, with every mass set to 25 u, melted the middle of the stack at 5000 K, held it at 3200 K for 4.5 ps, cooled it to 1400 K in 9 ps and then to 100 K, and relaxed it. r²SCAN in our DFT code at 500 eV (PAW, Γ point, dipole correction) then relaxed it for up to 12 steps, towards 0.12 eV/Å. Atoms tagged 0 stayed where the potentials put them, and those tagged 2 moved as one body. The undoped stacks' and crystalline oxides' values were calculated beforehand in our DFT code, with the same PAW files. A threshold shift is the vacuum step of a blank, which is the same stack with a layer of HfO₂, less this stack's. The learned potential is poor for open 4f shells, so it melted Y in place of Dy, and only the DFT relaxation tells the two apart. There Dy is trivalent, with its 4f electrons held in the core, so their levels are left out of the gap.", "check_against_measurements": "This method missed its check: for six elements, differences between mean shifts were 0.32 V off, where 0.25 was allowed and predicting no change gives 0.44. That supports a large change's direction, and not its size. The other quantities are unchecked. Measured with Dy alone, in other stacks: about −0.25 V from a 1 nm cap, of which an unknown share reached the interface (Van Elshocht et al., Journal of Vacuum Science and Technology B 27, 209, 2009). No measured shift was compared for Tl.", "limits": "There is no silicon channel, gate metal or fixed charge, and the layer was put at the interface by hand. The potentials have no explicit long-range electrostatics. PET-MAD's energies favour large dipoles more than r²SCAN's do, so it probably exaggerates differences between layers. The slab's free faces can set its gap. The melt's height is fixed by an assumed volume for each oxide, which the added thickness mostly repeats.", "note": "This is one small glass. Its step scatters from glass to glass by 0.6 to 1.2 V, depending on the layer, so only the mean of many is a prediction. A state's shares are as our DFT code divides it among the atoms, and another division would give other shares.", "caution": "Some of these results are doubtful; see the notes after them.", "zero_of_the_shifts": "The blank only adds HfO₂ to HfO₂, which should shift nothing, yet its vacuum step lies 0.26 ± 0.05 V from that of the stack with no layer, for an unknown cause. So the zero of these shifts is unsure by about that much, and those from the blank were mostly more negative than the measured ones.", "threshold_shift_of_all_cells_V": {"mean": -0.504, "standard_error": 0.078, "cells": 124, "mean_from_the_stack_with_no_layer": -0.222}, "r2SCAN": {"vacuum_step_hafnia_less_silica_eV": -1.332, "slab_gap_eV": 4.203, "highest_filled_state_shares": {"O": 0.71, "Si": 0.0, "Hf": 0.04, "Tl": 0.24, "Dy": 0.01}, "lowest_empty_state_shares": {"O": 0.41, "Si": 0.0, "Hf": 0.19, "Tl": 0.36, "Dy": 0.04}, "threshold_shift_V": -0.445, "largest_force_left_eV_per_angstrom": 0.108, "dopants": {"Dy": {"effective_coordination_number": 5.55, "oxygen_bond_angstrom": 2.276, "share_of_its_oxygens_on_Si": 0.76, "share_of_its_oxygens_on_Hf": 0.48}, "Tl": {"effective_coordination_number": 4.08, "oxygen_bond_angstrom": 2.753, "share_of_its_oxygens_on_Si": 0.0, "share_of_its_oxygens_on_Hf": 1.0}}, "Si_O_Si_bridges": 37, "oxygens_on_one_Si": 22, "O_O_bonds": 0}, "structure_from_the_learned_potentials": {"cell_angstrom": [10.5, 10.5, 30.0], "elements": "O O Si O Si Si Si O O O O Si O O O O O O O Si O Si O Si O Si Si O O Si O Si O O O O O Si O O Si O Si Si O O Si O O O O Si Si O O O Si O Si O O O O O O O O Si O Si Si O O O O O Hf O O Hf Hf Hf O O Hf O O O O O Hf O O Hf Hf Hf Hf O O O O O Hf O Hf O O O Hf O O O O O O O Hf Hf Hf Hf Hf O Hf Hf O O O O O O Hf O O Hf O O O Hf O O Hf O O O O Tl O Dy Dy O Dy O Dy Dy Dy O O O O O Tl O", "tags": "101011100100100101101010100100100100001110111010000001001110011101100010112121111111211222211212121111211221211222221111112121111111211112211111111111111111111111", "positions_angstrom": [[3.522, 1.142, 10.176], [4.858, 1.587, 7.874], [4.784, 6.657, 9.776], [4.294, 5.002, 6.952], [8.667, 4.955, 12.71], [3.454, 1.678, 11.727], [8.641, 7.826, 16.129], [9.667, 4.363, 6.356], [8.791, 8.791, 8.5], [10.283, 1.733, 15.525], [9.619, 6.216, 8.02], [8.195, 3.984, 6.977], [4.018, 5.502, 10.586], [8.882, 0.385, 5.405], [7.023, 5.058, 6.621], [0.039, 3.822, 10.164], [2.601, 3.229, 6.14], [4.084, 0.728, 12.863], [7.279, 4.946, 13.529], [2.325, 1.642, 6.241], [2.829, 4.964, 15.736], [7.65, 1.052, 6.251], [7.29, 7.436, 15.38], [9.894, 7.629, 8.756], [5.38, 9.013, 13.333], [5.708, 5.776, 7.209], [1.197, 8.036, 6.48], [1.904, 7.828, 14.574], [0.794, 8.129, 8.078], [0.125, 5.529, 6.926], [5.252, 7.681, 10.992], [8.999, 10.402, 8.505], [2.305, 1.253, 7.844], [8.23, 4.834, 11.108], [0.942, 1.291, 5.498], [7.701, 0.554, 7.803], [5.988, 5.991, 8.796], [3.509, 1.893, 8.751], [4.732, 6.525, 13.307], [3.044, 8.557, 12.386], [3.182, 3.859, 14.561], [0.524, 9.231, 5.628], [4.533, 7.887, 12.463], [4.763, 10.399, 14.088], [8.244, 2.389, 10.834], [8.339, 3.732, 8.574], [1.732, 8.9, 13.33], [3.242, 3.494, 8.76], [4.696, 9.592, 7.317], [5.389, 7.23, 6.547], [7.774, 2.646, 6.198], [4.857, 0.524, 6.616], [4.173, 8.086, 7.225], [2.521, 2.402, 14.921], [3.883, 7.493, 8.718], [3.593, 0.827, 5.632], [8.948, 3.69, 10.107], [8.796, 7.513, 17.75], [10.446, 7.166, 11.779], [1.544, 5.079, 7.586], [6.196, 0.616, 5.717], [9.377, 0.289, 10.016], [4.178, 3.097, 11.625], [9.889, 7.426, 10.328], [0.556, 6.672, 5.859], [7.465, 10.447, 11.838], [9.92, 4.036, 13.194], [10.387, 0.167, 5.985], [2.803, 8.039, 6.364], [2.924, 4.26, 7.355], [8.644, 0.9, 11.336], [10.269, 0.291, 7.595], [5.044, 2.871, 21.313], [8.532, 1.175, 21.79], [6.136, 4.606, 22.771], [1.499, 10.45, 13.71], [1.862, 6.353, 23.748], [3.325, 2.818, 18.009], [2.97, 4.841, 19.852], [1.747, 6.623, 20.02], [3.33, 4.768, 17.714], [2.682, 8.331, 16.452], [3.772, 9.984, 15.309], [8.561, 8.054, 21.799], [9.547, 1.104, 23.526], [7.531, 2.897, 20.099], [10.166, 3.079, 19.738], [6.135, 1.106, 22.779], [8.333, 2.854, 23.873], [3.191, 8.104, 23.71], [7.024, 6.359, 22.153], [8.837, 1.59, 17.828], [1.814, 6.829, 17.812], [1.862, 9.85, 23.752], [4.16, 8.11, 21.912], [7.025, 2.855, 22.154], [1.78, 2.656, 19.656], [8.331, 6.348, 23.868], [7.856, 9.83, 20.204], [7.672, 6.385, 20.14], [3.003, 9.672, 18.043], [0.672, 0.898, 20.403], [9.548, 4.604, 23.513], [0.356, 8.549, 12.513], [10.397, 5.938, 17.401], [3.187, 1.102, 23.699], [0.11, 2.846, 22.81], [4.364, 7.357, 16.526], [7.025, 9.856, 22.156], [8.516, 4.593, 21.825], [2.559, 6.348, 21.887], [8.33, 9.85, 23.879], [0.109, 6.352, 22.812], [0.109, 9.85, 22.821], [6.134, 8.106, 22.78], [0.822, 4.599, 24.586], [4.09, 4.598, 21.845], [4.121, 1.114, 21.852], [1.991, 9.879, 19.871], [8.674, 4.573, 19.788], [10.214, 3.049, 17.178], [5.055, 6.35, 21.336], [9.547, 8.104, 23.522], [9.082, 8.152, 19.79], [3.189, 4.606, 23.698], [3.172, 1.086, 19.999], [1.022, 1.565, 17.895], [2.653, 9.827, 21.874], [8.852, 4.553, 17.767], [10.263, 6.075, 19.547], [0.664, 1.737, 13.61], [5.111, 9.852, 21.279], [0.821, 1.104, 24.595], [9.225, 1.102, 19.827], [9.882, 9.844, 18.715], [1.881, 2.076, 11.984], [0.597, 8.323, 20.33], [1.861, 2.851, 23.746], [0.82, 8.099, 24.593], [4.778, 3.975, 14.327], [10.029, 0.099, 16.843], [10.006, 7.046, 15.688], [0.062, 4.565, 15.883], [2.529, 2.935, 21.772], [6.144, 0.492, 14.646], [5.498, 8.751, 18.41], [8.782, 9.432, 15.763], [2.018, 4.301, 11.046], [5.608, 5.925, 15.399], [9.318, 6.525, 12.813], [2.79, 1.045, 16.69], [1.171, 4.231, 18.089], [5.45, 4.651, 12.282], [7.544, 9.663, 13.778], [0.765, 5.696, 14.172], [9.614, 1.004, 12.658], [1.21, 9.825, 16.336], [2.326, 4.403, 13.299], [5.243, 4.794, 17.299], [3.183, 8.056, 20.046], [6.091, 2.472, 17.848], [1.178, 6.164, 11.854]]}, "structure_after_r2SCAN": {"cell_angstrom": [10.5, 10.5, 30.0], "elements": "O O Si O Si Si Si O O O O Si O O O O O O O Si O Si O Si O Si Si O O Si O Si O O O O O Si O O Si O Si Si O O Si O O O O Si Si O O O Si O Si O O O O O O O O Si O Si Si O O O O O Hf O O Hf Hf Hf O O Hf O O O O O Hf O O Hf Hf Hf Hf O O O O O Hf O Hf O O O Hf O O O O O O O Hf Hf Hf Hf Hf O Hf Hf O O O O O O Hf O O Hf O O O Hf O O Hf O O O O Tl O Dy Dy O Dy O Dy Dy Dy O O O O O Tl O", "tags": "101011100100100101101010100100100100001110111010000001001110011101100010112121111111211222211212121111211221211222221111112121111111211112211111111111111111111111", "positions_angstrom": [[3.573, 1.136, 10.16], [4.858, 1.587, 7.874], [4.829, 6.7, 9.762], [4.294, 5.002, 6.952], [8.844, 4.989, 12.707], [3.619, 1.757, 11.67], [8.926, 7.99, 16.006], [9.667, 4.363, 6.356], [8.791, 8.791, 8.5], [10.519, 1.902, 15.415], [9.619, 6.216, 8.02], [8.195, 3.984, 6.977], [4.088, 5.565, 10.605], [8.882, 0.385, 5.405], [7.023, 5.058, 6.621], [0.093, 3.866, 10.114], [2.601, 3.229, 6.14], [4.266, 0.804, 12.785], [7.477, 5.006, 13.56], [2.325, 1.642, 6.241], [3.094, 5.105, 15.588], [7.65, 1.052, 6.251], [7.564, 7.612, 15.252], [9.894, 7.629, 8.756], [5.566, 9.086, 13.252], [5.708, 5.776, 7.209], [1.197, 8.036, 6.48], [2.142, 7.965, 14.497], [0.794, 8.129, 8.078], [0.125, 5.529, 6.926], [5.387, 7.751, 10.901], [8.999, 10.402, 8.505], [2.305, 1.253, 7.844], [8.302, 4.852, 11.127], [0.942, 1.291, 5.498], [7.701, 0.554, 7.803], [5.988, 5.991, 8.796], [3.509, 1.893, 8.751], [4.96, 6.597, 13.205], [3.218, 8.626, 12.288], [3.411, 3.974, 14.429], [0.524, 9.231, 5.628], [4.711, 7.964, 12.386], [4.994, 10.495, 13.98], [8.315, 2.422, 10.824], [8.339, 3.732, 8.574], [1.916, 9.0, 13.234], [3.242, 3.494, 8.76], [4.696, 9.592, 7.317], [5.389, 7.23, 6.547], [7.774, 2.646, 6.198], [4.857, 0.524, 6.616], [4.173, 8.086, 7.225], [2.741, 2.528, 14.794], [3.883, 7.493, 8.718], [3.593, 0.827, 5.632], [9.004, 3.722, 10.086], [9.101, 7.72, 17.624], [10.568, 7.221, 11.729], [1.544, 5.079, 7.586], [6.196, 0.616, 5.717], [9.451, 0.322, 9.983], [4.405, 3.129, 11.504], [9.906, 7.476, 10.33], [0.556, 6.672, 5.859], [7.578, 10.473, 11.79], [10.131, 4.077, 13.123], [10.387, 0.167, 5.985], [2.803, 8.039, 6.364], [2.924, 4.26, 7.355], [8.744, 0.94, 11.306], [10.269, 0.291, 7.595], [5.357, 3.143, 21.167], [8.848, 1.451, 21.642], [6.455, 4.881, 22.618], [1.668, 10.553, 13.568], [2.18, 6.627, 23.595], [3.596, 3.045, 17.864], [3.317, 5.113, 19.691], [2.07, 6.865, 19.875], [3.646, 4.994, 17.554], [2.991, 8.531, 16.33], [4.008, 10.114, 15.206], [8.883, 8.31, 21.647], [9.865, 1.378, 23.373], [7.816, 3.174, 19.954], [10.462, 3.309, 19.582], [6.453, 1.38, 22.625], [8.651, 3.128, 23.719], [3.51, 8.379, 23.556], [7.343, 6.633, 22.0], [9.122, 1.801, 17.705], [2.12, 7.035, 17.683], [2.18, 10.124, 23.598], [4.483, 8.385, 21.772], [7.343, 3.13, 22.0], [2.086, 2.894, 19.511], [8.649, 6.623, 23.715], [8.172, 10.086, 20.073], [7.974, 6.639, 19.992], [3.326, 9.872, 17.904], [0.989, 1.138, 20.257], [9.867, 4.879, 23.36], [0.52, 8.581, 12.477], [10.72, 6.132, 17.272], [3.506, 1.377, 23.546], [0.428, 3.121, 22.656], [4.624, 7.448, 16.385], [7.343, 10.131, 22.003], [8.838, 4.86, 21.674], [2.884, 6.604, 21.74], [8.648, 10.125, 23.726], [0.428, 6.626, 22.659], [0.427, 10.124, 22.668], [6.452, 8.38, 22.627], [1.14, 4.874, 24.432], [4.406, 4.875, 21.688], [4.441, 1.387, 21.696], [2.323, 10.123, 19.731], [8.977, 4.819, 19.639], [10.502, 3.245, 17.061], [5.379, 6.626, 21.182], [9.865, 8.379, 23.368], [9.411, 8.386, 19.65], [3.508, 4.88, 23.544], [3.492, 1.332, 19.838], [1.312, 1.769, 17.755], [2.977, 10.091, 21.728], [9.162, 4.782, 17.631], [10.576, 6.313, 19.421], [0.802, 1.843, 13.507], [5.43, 10.126, 21.13], [1.14, 1.379, 24.442], [9.538, 1.325, 19.687], [10.177, 10.068, 18.592], [2.06, 2.217, 11.932], [0.925, 8.567, 20.183], [2.179, 3.126, 23.593], [1.139, 8.373, 24.44], [5.007, 4.05, 14.188], [10.306, 0.282, 16.712], [10.268, 7.195, 15.549], [0.366, 4.737, 15.76], [2.84, 3.205, 21.613], [6.377, 0.578, 14.536], [5.798, 8.665, 18.324], [9.078, 9.591, 15.635], [2.131, 4.358, 10.967], [5.924, 6.015, 15.235], [9.491, 6.552, 12.786], [3.09, 1.24, 16.591], [1.468, 4.454, 17.963], [5.672, 4.695, 12.169], [7.76, 9.71, 13.729], [1.038, 5.842, 14.061], [9.735, 1.056, 12.611], [1.487, 10.016, 16.229], [2.567, 4.54, 13.169], [5.554, 4.924, 17.13], [3.506, 8.299, 19.907], [6.352, 2.603, 17.767], [1.304, 6.228, 11.718]]}, "notes_on_the_results": {"known_limit": "Where our DFT code holds a lanthanide's 4f shell in the core, it uses pslibrary's PAW files with an added f projector. That projector was set by agreement with VASP, so a repeat in VASP isn't wholly independent. "}, "run_times": ["melt and quench of 2 cells with the learned potential PET-MAD, 64 runs (162 atoms): 2,609 to 7,715 s each on 4 vCPUs (AMD EPYC, Intel Xeon).", "r²SCAN relaxation in our DFT code, 124 runs (162 atoms): 99 to 851 s each on 16 vCPUs (AMD EPYC, Intel Xeon).", "HSE06 single point in our DFT code, 4 runs (162 atoms): 441 to 795 s each on 16 vCPUs (AMD EPYC, Intel Xeon)."]}